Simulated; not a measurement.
{"formula": "YAu", "space_group": "Pm-3m", "property": "relaxed structure and ground state", "method": {"name": "optB86b-vdW", "program": "VASP 6.6.1", "in_general": "The crystal is relaxed with density functional theory in VASP, a plane-wave PAW code, using optB86b-vdW, a nonlocal van der Waals functional, with spin. DFT starts from a learned potential's guess (PET-MAD or PET-OMat) where that lies near the starting structure, and from the starting structure too where the guess goes far. A few collinear magnetic orders are tried wherever a moment survives, and the relaxation keeps the starting symmetry unless such an order lowers it. All this is at 0 K, for perfectly ordered crystals, without zero-point energy, spin–orbit coupling or a Hubbard U. VASP gives the energies, forces and stresses, and our own optimiser moves the atoms and the cell, with the stress corrected for the finite cutoff."}, "values": {"volume_Å3_per_atom": 22.78, "density_g_per_cm3": 10.42, "formation_energy_eV_per_atom": -0.908, "band_gap_eV": 0.0, "magnetic_order": "none"}, "structure": {"cell": {"a": 3.571}, "sites": [["Y", "1a", 0, 0, 0], ["Au", "1b", 0.5, 0.5, 0.5]], "relaxed_in": "optB86b-vdW", "starting_structure": "a measured one from the Crystallography Open Database", "before_relaxation": {"space_group": "Pm-3m", "cell": {"a": 3.559}, "sites": [["Y", "1a", 0, 0, 0], ["Au", "1b", 0.5, 0.5, 0.5]]}}, "measured": ["Measured at an unlisted temperature: a = 3.559 Å (Chao et al., Journal of Applied Physics, 1963; COD 1510318). The relaxed volume is 1.0% larger."], "notes_on_the_results": {"notes": ["Relaxed YAu: space group Pm-3m, 2 atoms in the primitive cell, 22.78 Å³ per atom, 10.42 g/cm³", "Neighbours: Y has 8 Au at 3.09 Å and 6 Y at 3.57 Å. Au has 8 Y at 3.09 Å and 6 Au at 3.57 Å.", "Formation energy: −0.908 eV per atom, from hcp Y (space group P6_3/mmc) and fcc Au (space group Fm-3m).", "Magnetism: no moments. No lower state came from starting with parallel or opposed spins.", "Band gap (optB86b-vdW): none, so it is a metal. The density of states at the Fermi level, averaged over about 0.1 eV, is 0.56 per eV per atom."]}, "run_times": {"this_calculation": ["VASP, optB86b-vdW single point, 6 runs (light settings): from 16 s (2 atoms, 5×5×5 k-mesh, spin-polarised) to 54 s (4 atoms, 432 k-points, spin-polarised) on 16 vCPUs, summing to 3.2 min.", "The learned potential PET-OMat, finite-difference Hessian to precondition DFT's relaxation, 2 runs (2 atoms): 7 to 8 s each on 4 vCPUs (Intel Xeon).", "VASP, optB86b-vdW relaxation, 2 runs (2 atoms, 3 steps): 39 s (11×11×11 k-mesh) and 63 s (2,916 k-points) on 16 vCPUs.", "VASP, optB86b-vdW single point with band energies (2 atoms, 11×11×11 k-mesh, bands at 118 k-points): 41 s on 16 vCPUs (Intel Xeon).", "Together these used 91 vCPU-minutes."]}}